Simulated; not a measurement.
{"formula": "Mg4SnS6", "space_group": "Cc", "property": "effective masses", "method": {"name": "r²SCAN without spin–orbit coupling or phonons, as the bare bands' conductivity masses, averaged over each edge's carriers at 300 K", "program": "The DFT code and BoltzTraP2 26.3.1", "known_error": "In our tests against HSE06 with spin–orbit coupling, r²SCAN's mean masses were 8% off for the electrons of 12 semiconductors and 13% off for the holes of nine, which were mostly too light."}, "notes": ["A carrier's mass is the harmonic mean over directions.", "The distance to the next band is the least at one k-point, among the states within 0.1 eV of the edge.", "Coordinates of k are in the reciprocal axes of the conventional cell.", "The remaining notes are on the crystal's structure and ground state.", "The gap in r²SCAN is typically 20 to 30% too narrow, by our tests."], "structure": {"cell": {"a": 11.871, "b": 7.165, "c": 12.551, "beta": 107.29}, "sites": [["Mg", "4a", 0, 0.0427, 0], ["Mg", "4a", 0.1518, 0.3853, 0.5373], ["Mg", "4a", 0.1878, 0.1742, 0.8363], ["Mg", "4a", 0.3432, 0.2374, 0.1817], ["Sn", "4a", 0.4273, 0.2707, 0.7585], ["S", "4a", 0.0393, 0.2149, 0.6472], ["S", "4a", 0.115, 0.1542, 0.3804], ["S", "4a", 0.1665, 0.2759, 0.0194], ["S", "4a", 0.3131, 0.4936, 0.3158], ["S", "4a", 0.3603, 0.2561, 0.5637], ["S", "4a", 0.3671, 0.0046, 0.3311]], "relaxed_in": "r²SCAN", "starting_structure": "a calculated one from the Alexandria database"}, "values": {"electron_mass_mₑ": 0.45, "electron_masses_by_direction_mₑ": {"at 15° from the normal to the ab plane": 0.28, "along b": 0.62, "at 15° from a": 0.68}, "electron_density_of_states_mass_mₑ": 0.45, "effective_density_of_conduction_states_at_300_K_per_cm3": 7.6e+18, "conduction_bottom_at": "Γ", "distance_to_the_next_conduction_band_eV": 0.75, "hole_mass_mₑ": 1.4, "hole_masses_by_direction_mₑ": {"along b": 0.86, "at 3° from c": 1.5, "at 3° from the normal to the bc plane": 2.9}, "hole_density_of_states_mass_mₑ": 2.0, "effective_density_of_valence_states_at_300_K_per_cm3": 6.9e+19, "valence_top_at": "near k = (0.26, 0, −0.03)", "distance_to_the_next_valence_band_eV": 0.06}, "ground_state": {"method": "r²SCAN", "program": "dft", "energy_above_hull_meV_per_atom": 109, "magnetic_order": "none"}, "run_times": {"this_property": ["r²SCAN single point with band energies, 6 runs (22 atoms, 24 k-points): from 14 s (bands at 34 k-points) to 62 s (bands at 320 k-points) on 16 vCPUs (AMD EPYC), summing to 4.5 min.", "r²SCAN single point with band energies (22 atoms, 24 k-points, bands at 1 k-point): 24 s on 4 vCPUs (AMD EPYC).", "BoltzTraP2, band interpolation and Boltzmann transport (22 atoms, 6 bands, 640 irreducible k-points): 18 s on 4 vCPUs (AMD EPYC).", "Together these used 75 vCPU-minutes."]}}